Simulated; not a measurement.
{"material": "amorphous Zr₆₈Si₃₂", "family": "amorphous metals", "design": {"base": "Zr", "second": "Si", "second_percent": 32, "third": null, "third_percent": 0, "fourth": null, "fourth_percent": 0}, "nominal_atomic_percent": {"Si": 32.0, "Zr": 68.0}, "method": "The learned potential PET-MAD-S 1.6 cooled 6 melts of about 100 atoms (starting temperature 2500 to 3000 K) at 27 to 33 K/ps, with its pressure corrected to DFT's, to 45% of their starting temperature, and then to 300 K in a few ps. r²SCAN then relaxed each glass's atoms and volume at 0 K. So fast a quench leaves more disorder than a real glass has, and the composition may really crystallise or unmix. VASP then calculated the cells in r²SCAN at one k-point, without spin. A cell counts as relaxed if no force is over 0.15 eV/Å. For the moduli, our DFT code relaxed the atoms of each cell further, to a tolerance of 0.01 eV/Å, in r²SCAN at one k-point, at VASP's volume and with spin treated as in VASP. In the cells that gave moduli, no atom moved by more than 0.05 Å. Our DFT code then relaxed the atoms again under each of six strains, at ±1%. A cell gives no moduli if an atom then moves by over 0.15 Å. The cells that stay elastic may be stiffer than the others. A standard error from two or three cells can be far too small. One k-point is coarse for a metal, so a finer mesh could move the moduli either way. The moduli are Voigt's averages, an upper bound. Neighbours are counted within the mean of their solid-angle shells, and their means are over the atoms. The mean bond length averages each kind of bond's median. The formation energy is from the elements' crystals and molecules, whose runs had their own cutoff and k-meshes, with no correction.", "check_against_measurements": {"summary": "Against measurements on amorphous metals, this method's mean error, and its root-mean-square error in a change, were: density 3% high and 9% (31 cases); Young's modulus 9% low and 17% (58 cases, and 2 with no value). Over amorphous materials of all sorts, they were 1% high and 2% for 50 bond lengths, and 1% high and 13% for 53 coordination numbers. No formation energy or thermal conductivity was compared. Magnetisations were compared almost only for alloys rich in Fe, Co and Ni. The spins start parallel, so a dilute alloy can keep a moment here and really be no ferromagnet, as Co₄₅Y₅₅ did, with 0.12 T. Moduli for which DFT relaxed the atoms under strain, as here, weren't compared with measurements. In those that were, a learned potential proposed how the atoms shift, which relaxes them less fully, and so gives stiffer values. So this record's method is probably further below measured moduli, on average, than that comparison shows.", "properties": {"density": {"bar": "missed, with an error in a change of 9%, against a bar of 5.5% and 80% for predicting no change", "least_change_taken_as_resolved": "10%"}, "Young's modulus": {"bar": "unchecked", "least_change_taken_as_resolved": "22%"}}}, "caution": "Some of these results are doubtful; see the notes after them.", "density_g_per_cm3": {"mean": 5.851, "standard_error": 0.007, "cells": 6}, "youngs_modulus_gpa": {"mean": 113.272, "standard_error": 5.753, "cells": 3}, "mean_coordination": {"mean": 11.88, "standard_error": 0.05, "cells": 6}, "mean_bond_length_angstrom": {"mean": 3.061, "standard_error": 0.004, "cells": 6}, "formation_energy_ev_per_atom": {"mean": -0.523, "standard_error": 0.006, "cells": 6}, "reuss_lower_bound_on_youngs_modulus_gpa": 110.514, "neighbours": {"Si": {"Si": {"number": 0.958, "median_distance_angstrom": 2.761}, "Zr": {"number": 8.562, "median_distance_angstrom": 2.819}}, "Zr": {"Si": {"number": 4.029, "median_distance_angstrom": 2.819}, "Zr": {"number": 8.961, "median_distance_angstrom": 3.295}}}, "notes_on_the_results": {"remarks": ["Cell 3 gave no elastic constants. An atom moved by over 0.15 Å under a strain of 1%, which doesn't count as elastic.", "Cell 5 gave no elastic constants. An atom moved by over 0.15 Å under a strain of 1%, which doesn't count as elastic.", "Cell 6 gave no elastic constants. An atom moved by over 0.15 Å under a strain of 1%, which doesn't count as elastic.", "For Si–Si, over half of the pairs counted lie more than 0.4 Å beyond the sum of their covalent radii, so the figures may take in near contacts as well as bonds."]}, "run_times": ["tight r²SCAN relaxation in our DFT code, 6 runs (100 atoms): 20 to 70 s each on 16 vCPUs (AMD EPYC).", "r²SCAN relaxations in our DFT code at a strain of each sign, 30 runs (100 atoms): 38 to 180 s each on 16 vCPUs (AMD EPYC, Intel Xeon)."]}